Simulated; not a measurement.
{"defect": "a dangling bond on Si, backed by three Si", "passivant": "Cl", "place": "1.4 Å into the Si from interface 1, Si(001) under nitrided SiO₂", "stack": "nitrided SiO₂ on Si(001)", "series": ["one dangling bond's passivants (at H133, a dangling bond on Si, backed by three Si) in a stack of nitrided SiO₂ on Si(001), by the passivant", "Cl on the dangling bonds in a stack of nitrided SiO₂ on Si(001)"], "model": "The clean cell has 262 atoms and is 12.2 × 12.2 Å in the plane. It repeats 18 Å of Si and 12 Å of amorphous SiO₂, with no vacuum. In the plane the Si has r²SCAN's lattice constant (a = 5.444 Å). The film is one small, fully bonded network of about 2.3 g/cm³, which stands in for the glass. It has six N atoms near interface 1 and three near interface 2, but its band edges and permittivity are taken as the pure oxide's. The channel's atoms with one, two and three bonds to O or N number 4, 4 and 2 at interface 1, and 4, 6 and 1 at interface 2. The cell is one of 48 networks that were annealed by switching bonds under a model of springs, with five H atoms on chosen sorts of site. The learned potential PET-MAD relaxed the lowest, and r²SCAN chose among eight for a low energy, a clean gap, a small field in the channel and a usual density. The cell was aged until 47 anneals and pushes with PET-MAD proposed nothing that r²SCAN put 0.01 eV lower. r²SCAN then relaxed its atoms and its period. A real interface has many local structures, and this is only one.", "method": "Plane-wave PAW DFT in our DFT code, with waves that fade out about a cutoff of 510 eV and end at 561, the one k-point (¼, ¼, ¼) and 0.01 eV of Gaussian smearing. The meta-GGA r²SCAN and the screened hybrid HSE06 each relaxed all the atoms, at a fixed lattice. The learned potential PET-MAD, which knows no charge, relaxed 11 starts of the bare defect and 40 with the passivant, and proposed their forms. Rough neutral single points, and then the relaxed states' orbitals, suggested which charges could be stable with the Fermi level between about -1.6 and 2.7 eV on HSE06's scale below. No charge past ±4 was tried, nor past ±2 in a cell that differs from the clean one only by an O atom or an added H. r²SCAN relaxed the likeliest forms, and any that were built by rule, with the charge +1, 0 or −1 when bare and 0 with the passivant. In each charge that the passivated one held, it also relaxed any new form among the lowest two that another learned potential found from those forms and 32 or more distortions. For the passivated defect that search had two rounds, whose starts and forms are counted together, repeats included. The second had more and other distortions, and handed up to twice as many forms to r²SCAN. HSE06 relaxed the lowest of them, and further starts. Each charge's lowest state was then solved again with a free spin and a search for lower electronic states. A charge counts only if it stays at the defect, and its periodic images are removed by this study's own solution of Komsa and Pasquarello's model for layered dielectrics. The single points are only of the charges that HSE06 holds. So small a cell can't show a shallow level. A layer's band edges are calculated apart, in the same functional on a k-mesh, and lined up by the potential at its inner atoms. They are the bulk material's, and lack a thin layer's confinement, though a monolayer's are those of the lone sheet. A crystal's have r²SCAN's shift from spin–orbit coupling, which nothing else has, and a glass's lie in the tails of its bands. No energy has vibrations or temperature.", "known_errors": "Against 10 measured activation energies of H₂'s reaction with dangling bonds and of the H's loss, with zero-point terms, HSE06 was 0.35 eV off on average (16% of their size). That missed our marks, but beat predicting no change between like cases. The others' mean misses were: HISS 0.36 eV (17%), r²SCAN 0.39 eV (18%). At the Si and Ge of a channel, its barriers counted from H₂ in the gas were on average 0.33 eV too low (21%), and its energies to free an H atom 0.48 eV too high (18%). Some of the measured barriers count from H₂ dissolved in the oxide, which could move that first error by 0.1 eV (6%) either way. Those are all in Si, SiGe, SiC or SiO₂, and no other material's, passivant's or step's energy was checked. r²SCAN's anharmonic X–H stretches were on average 2.6% from 12 measured ones, some of them on free surfaces. That failed our check, as it did no better between like cases than predicting no change. Against 10 measured levels of dangling bonds at Si and SiC under SiO₂, HSE06 was 0.58 eV off on average (28% of the gap). That failed our check, as it did no better between like cases than predicting no change. On Si its +1/0 levels were on average 0.31 eV too low (28%), and its 0/−1 levels 0.13 eV too high (12%). On SiC those of a C adatom over a second-layer C, which may not be the measured centre, were 2.01 eV too high (62%). Against 46 measured levels of main-group defects in bulk crystals, placed in the middle of such stacks' channels, HSE06 gave a value for 43, and was 0.13 eV off on average (7% of the gap). That missed our marks, but beat predicting no change between like cases. Against 24 measured levels of transition metals placed likewise, HSE06 was 0.18 eV off on average (13% of the gap). That passed our check. Against 9 measured levels in insulators, which are less surely assigned, HSE06 gave a value for 7, and was 0.54 eV off on average (8% of the insulator's calculated gap), mostly too low. That missed our marks, but beat predicting no change between like cases. Against 36 measured valence offsets at insulators, HSE06 was 0.73 eV off on average (36% of their size), mostly too low. That missed our marks, but beat predicting no change between like cases. HSE06's isotropic hyperfine couplings were a median of 22% from 9 measured ones. That missed our marks, but beat predicting no change between like cases. A 4×4 k-mesh moved r²SCAN's formation energies of seven defects by up to 0.03 eV (about 1%) in a stack on Si that is 12 Å wide, and a Si vacancy's by 0.18 eV (about 5%) in one of 11 Å. The search for forms had one round unless the method says two, and it can miss a lower one, above all in a glass. After one round, a harder search put some charge over 0.1 eV lower in r²SCAN in 18 of 70 random defects, by 0.55 eV on average (19% of those formation energies) and up to 1.3. After two, a third round did so in 8 of 50 others, by 0.47 eV on average (23% of those formation energies) and up to 1.0. A state with fewer than two unpaired electrons had our DFT code's light search for lower electronic states, and its standard one lowered none of 180 such states. In 139 defects, VASP's r²SCAN levels on the same structures differed by 0.02 eV on average (0.8% of the first layer's HSE06 gap). In 73 cases drawn at random, a wider search from another seed found a passivated form over 0.1 eV lower in r²SCAN for 21, by up to 3.44 eV (74% of its binding energy). In 69 cases, VASP's r²SCAN binding energy on the same structures differed by 0.03 eV on average (0.5%).", "notes": ["The stack was built round an H atom at this site, so a larger passivant may have less room than one that was there as the insulator grew.", "In each charge the search preferred forms in which the passivant stays as a cap on that atom. One with other bonds can be lower.", "Bare: At a level outside the gap of Si, one of the two charges would in time give its carrier to those bands. It stays at the defect here, since this thin cell's gap is wider or its own atoms hold it.", "With the passivant: No other charge was run, as no form had an orbital at the defect that could take one in that range. This cell can't show a shallow level."], "conventions": "Edges, levels and orbitals count from each functional's own valence edge of Si, where that layer comes nearest to the bare defect. A built-in field makes that edge vary with depth, which moves any energy that changes the charge. A binding energy is what it takes to remove the passivant, and a reaction energy is negative where passivation gives energy off. An energy at an edge or at mid-gap has the Fermi level there in Si, and each defect in its lowest held charge. Atoms keep their numbers in the clean stack, added ones follow those, and z runs across the layers. Each near atom is at its periodic image nearest the defect, so a bond may cross the cell's edge. An IAO charge is an atom's charge in our DFT code's intrinsic atomic orbitals.", "band_edges_eV": {"HSE06": {"Si": {"valence": 0.0, "conduction": 1.13}, "amorphous SiO₂": {"valence": -3.81, "conduction": 3.66}}, "HISS": {"Si": {"valence": 0.0, "conduction": 1.41}, "amorphous SiO₂": {"valence": -4.31, "conduction": 4.23}}, "TASK": {"Si": {"valence": 0.0, "conduction": 1.0}, "amorphous SiO₂": {"valence": -3.62, "conduction": 4.88}}, "r²SCAN": {"Si": {"valence": 0.0, "conduction": 0.76}, "amorphous SiO₂": {"valence": -3.22, "conduction": 3.14}}, "G₀W₀ from HSE06, in the bulk crystal, on HSE06's scale, with no like correction to the defect's levels": {"known_error": "G₀W₀'s edges aren't shown to be better than the hybrids'. It has no vertex terms or vibrations, its gap of Si is 1.41 eV, or 26% over the 1.12 measured at room temperature, and a start from r²SCAN made seven crystals' gaps 6 to 15% narrower.", "Si": {"valence": -0.55, "conduction": 0.86}}}, "binding_energy_eV": {"against a free Cl atom": {"with both in charge 0": {"HSE06": 3.78, "HISS": 3.81, "r²SCAN": 3.88}, "at the valence edge": {"HSE06": 3.78, "HISS": 3.78, "r²SCAN": 3.88}, "at mid-gap": {"HSE06": 3.78, "HISS": 3.81, "r²SCAN": 3.88}, "at the conduction edge": {"HSE06": 3.47, "HISS": 3.57, "r²SCAN": 3.69}}}, "reaction_energy_at_mid-gap_eV": {"exchanging atoms with Cl₂ molecules": {"HSE06": -2.48, "HISS": -2.6, "r²SCAN": -2.59}, "from HCl, giving off 1/2 H₂": {"HSE06": -1.5, "HISS": -1.58, "r²SCAN": -1.62}}, "effect on the gap of Si": {"bare, it has a deep level in the gap; with the passivant, it is neutral across the gap": ["HSE06", "HISS", "r²SCAN"]}, "lowest_held_charges_as_the_Fermi_level_rises_through_that_gap": {"bare": {"HSE06": ["0", "−1"], "HISS": ["+1", "0", "−1"], "TASK": ["0", "−1"], "r²SCAN": ["0", "−1"]}, "passivated": {"HSE06": ["0"], "HISS": ["0"], "r²SCAN": ["0"]}}, "charge_transition_levels_eV": {"bare": {"+1/0": {"HSE06": -0.08, "HISS": 0.03, "TASK": -0.47, "r²SCAN": -0.33}, "0/−1": {"HSE06": 0.82, "HISS": 1.16, "TASK": 0.53, "r²SCAN": 0.56}}, "passivated": "No deep level was found."}, "agreement_of_the_functionals": {"spread_of_the_binding_energy_at_mid-gap": "0.10 eV, or 3% of HSE06's binding energy", "all_give_the_reaction_with_the_elements_one_sign": true, "all_give_one_effect_on_the_gap": true}, "bare_at_mid-gap_in_HSE06": [{"charge": "0", "net_spin_moment_mu_B": 1, "atoms": [{"atom": "Si124", "bonds_angstrom": {"Si118": 2.326, "Si113": 2.342, "Si127": 2.378}, "bond_angles_degrees": [102.5, 109.3, 110.7], "iao_charge": -0.03, "iao_charge_in_the_clean_stack": 0.07}], "largest_move_of_a_host_atom_angstrom": {"within 5 Å": 0.06, "beyond": 0.01}, "hirshfeld_spins": {"Si124": 0.58}, "hyperfine_couplings_MHz": [{"atom": "Si124", "isotope": "Si-29", "isotropic": -311.6, "principal_values": [-449.4, -243.3, -242.0]}, {"atom": "Si108", "isotope": "Si-29", "isotropic": -39.0, "principal_values": [-47.6, -35.1, -34.2]}, {"atom": "Si103", "isotope": "Si-29", "isotropic": -30.9, "principal_values": [-37.3, -28.4, -27.0]}, {"atom": "Si127", "isotope": "Si-29", "isotropic": -10.2, "principal_values": [-18.8, -6.7, -5.0]}], "localised_orbitals": [{"eV": -0.37, "spin": "up", "filling": 1.0, "share_on_the_near_atoms": 0.47, "largest_shares": {"Si124": 0.22, "Si103": 0.04, "Si113": 0.04, "Si118": 0.04}}, {"eV": 1.16, "spin": "down", "filling": 0.0, "share_on_the_near_atoms": 0.72, "largest_shares": {"Si124": 0.4}}], "included_correction_for_periodic_images_eV": 0.0}], "passivated_in_HSE06": [{"charge": "0", "net_spin_moment_mu_B": 0, "atoms": [{"atom": "Cl263", "bonds_angstrom": {"Si124": 2.064}, "iao_charge": -0.27}, {"atom": "Si124", "bonds_angstrom": {"Cl263": 2.064, "Si113": 2.338, "Si118": 2.355, "Si127": 2.389}, "bond_angles_degrees": [101.0, 103.9, 108.1, 110.5, 110.7, 122.6], "iao_charge": 0.3, "iao_charge_in_the_clean_stack": 0.07}], "new_bonds_angstrom": {"Si124–Cl263": 2.06}, "largest_move_of_a_host_atom_angstrom": {"within 5 Å": 0.12, "beyond": 0.05}, "included_correction_for_periodic_images_eV": 0.0, "near_atoms_angstrom": {"Cl263": [-0.31, 0.26, 0.95], "Si124": [0.31, -0.26, -0.95], "Si113": [-1.66, -0.27, -2.2], "Si127": [1.26, -2.45, -0.84], "Si118": [2.01, 0.9, -2.09], "O228": [2.85, -0.35, 1.79], "O218": [1.61, 1.88, 2.41], "O212": [-3.07, -1.52, 0.46], "N138": [1.82, -2.82, 0.83], "Si123": [-3.52, -0.57, -0.79], "Si174": [3.05, 1.25, 2.02], "O234": [-1.13, 3.72, 0.72], "O252": [-3.99, 0.92, -0.25], "Si129": [3.99, 0.94, -0.82], "Si103": [-1.12, -2.12, -3.5], "Si116": [-0.42, -3.77, -1.96], "Si108": [2.56, -0.8, -3.62], "Si117": [3.16, -2.52, -2.21], "O255": [-0.41, 3.46, 3.18]}}], "run_times": ["r²SCAN relaxation in our DFT code, 12 runs (261 to 262 atoms): 54 to 448 s each on 16 vCPUs (AMD EPYC, Intel Xeon).", "search of the defect's forms with the learned potential PET-MAD, 3 runs (261 to 262 atoms): 178 to 425 s each on 16 vCPUs (AMD EPYC, Intel Xeon).", "r²SCAN single point with a search for lower states in our DFT code, 5 runs (261 to 262 atoms): 115 to 576 s each on 16 vCPUs (AMD EPYC, Intel Xeon).", "r²SCAN rough single points on the proposed forms in our DFT code, 3 runs (261 to 262 atoms): 56 to 212 s each on 16 vCPUs (AMD EPYC, Intel Xeon).", "HSE06 relaxation in our DFT code, 4 runs (261 to 262 atoms): 18 to 24 s each on one H200.", "HSE06 single point with a search for lower states in our DFT code, 4 runs (261 to 262 atoms): 33 to 38 s each on one H200.", "HISS single point with a search for lower states in our DFT code, 4 runs (261 to 262 atoms): 50 to 76 s each on one H200.", "TASK single point with a search for lower states in our DFT code, 4 runs (261 to 262 atoms): 108 to 199 s each on 16 vCPUs (AMD EPYC).", "relaxations with a learned potential, and not DFT, 2 runs (262 atoms): 5 to 9 s each on one shared H100.", "HSE06 relaxation in our DFT code (262 atoms): 520 s on 16 vCPUs (Intel Xeon).", "HSE06 single point with a search for lower states in our DFT code (262 atoms): 522 s on 32 vCPUs (AMD EPYC).", "HISS single point with a search for lower states in our DFT code (262 atoms): 1,074 s on 32 vCPUs (Intel Xeon)."]}